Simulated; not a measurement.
{"formula": "ReB4", "space_group": "P6_3/mmc", "property": "the elastic constants, and the bulk, shear and Young's moduli", "method": {"name": "small strains, starting from the crystal as relaxed in r²SCAN+rVV10", "program": "our DFT code", "run_in": "r²SCAN+rVV10", "as_run": ["Our DFT code strained the relaxed crystal, in r²SCAN+rVV10."], "by_quantity": ["bulk modulus: r²SCAN+rVV10, Hill's mean"], "in_general": "The cell is strained slightly along each independent direction, its atoms are relaxed, and the elastic constants are read from the stresses, in the ground state's own method and magnetic order. The moduli are Hill's means for a dense polycrystal at 0 K. They say how a perfect crystal gives at first, and nothing of when it yields or breaks. Our DFT code, VASP or ABINIT gives the forces and stresses, and our own scripts fit the constants to them. Outside our DFT code they also relax the atoms, and they correct VASP's stress for its cutoff."}, "notes": ["Our DFT code strained the relaxed crystal, in r²SCAN+rVV10."], "structure": {"cell": {"a": 2.924, "c": 10.776}, "sites": [["Re", "2c", "1/3", "2/3", 0.25], ["B", "4f", "1/3", "2/3", 0.0418], ["B", "4f", "1/3", "2/3", 0.6155]], "relaxed_in": "r²SCAN+rVV10", "starting_structure": "a guess, made by putting its elements into the structure of WB4 from the Open Quantum Materials Database"}, "values": {"bulk_modulus_in_GPa": 325, "shear_modulus_in_GPa": 243, "Young's_modulus_in_GPa": 584}, "notes_on_the_results": {"notes": ["Elastic constants in GPa (atoms relaxed under strains of about 2%, x along a and y in the plane of a and b): C₁₁ = 606, C₁₂ = 126, C₁₃ = 121, C₃₃ = 1067, C₄₄ = 193.", "A polycrystal, by Hill's mean: bulk modulus 325 GPa, shear modulus 243 GPa, Young's modulus 584 GPa, Poisson's ratio 0.20."]}, "run_times": {"this_calculation": ["Our DFT code, r²SCAN+rVV10 relaxation in a fixed cell for the elastic constants, 4 runs (10 atoms, 3,703 k-points): from 8 s (4 steps) to 58 s (5 steps) on 16 vCPUs (AMD EPYC), summing to 1.9 min."]}}